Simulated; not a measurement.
{"formula": "Li6Po2Se", "space_group": "I4/mmm", "property": "electric field gradients and quadrupole couplings", "method": {"name": "r²SCAN", "program": "dft", "known_error": "In our tests on 74 crystals, 83 quadrupole couplings of various elements lay typically 10% from the measured ones, and within 25% four times in five, though small ones can be far off."}, "notes": ["The gradients are for atoms at rest. Vzz is the tensor's principal value of largest size. A coupling is the size of eQVzz/h, for the isotope's tabulated quadrupole moment Q (Stone, IAEA, INDC(NDS)-0833, 2021). A site's number counts its element's sites in the structure's order.", "Spin–orbit coupling is left out, which can move the gradients at and beside Po. In our tests it moved some heavy elements' by next to nothing, and Bi's in Bi₂Se₃ by over half.", "We haven't compared a gradient at Po with measurement, so the known error doesn't cover it.", "The remaining notes are on the crystal's structure and ground state.", "Nearly all the compounds of Po from which the hull is built are copies of like elements' compounds, so a missing competing phase is likelier than usual.", "Without spin–orbit coupling, the gap in r²SCAN of a compound of Pb, Bi or Po can be far wider than the real one, as it is in PbTe and Bi₂Te₃.", "With spin–orbit coupling a gap in r²SCAN is usually too narrow, so it needn't be nearer the real one than the gap without."], "structure": {"cell": {"a": 4.557, "c": 19.591}, "sites": [["Li", "4d", 0, 0.5, 0.25], ["Li", "8g", 0, 0.5, 0.0746], ["Po", "4e", 0, 0, 0.3378], ["Se", "2a", 0, 0, 0]], "relaxed_in": "r²SCAN", "starting_structure": "a guess, made by putting other elements into another crystal's structure, with its cell estimated from like compounds, by learned potentials and a fit to DFT's volumes"}, "values": {"sites": {"Li1": {"Vzz_1e21_V_per_m2": -0.024, "asymmetry": 0.0, "Vzz_axis": "along c", "isotope": "7Li", "quadrupole_coupling_size_MHz": 0.023, "highest_NQR_line_MHz": 0.011}, "Li2": {"Vzz_1e21_V_per_m2": -0.04, "asymmetry": 0.02, "Vzz_axis": "at right angles to c", "isotope": "7Li", "quadrupole_coupling_size_MHz": 0.038, "highest_NQR_line_MHz": 0.019}, "Po": {"Vzz_1e21_V_per_m2": 10.3, "asymmetry": 0.0}, "Se": {"Vzz_1e21_V_per_m2": -4.61, "asymmetry": 0.0}}}, "ground_state": {"method": "r²SCAN", "program": "dft", "energy_above_hull_meV_per_atom": 26, "magnetic_order": "none"}, "run_times": {"this_property": ["r²SCAN single point with electric field gradients (9 atoms, 243 k-points): 14 s on 4 vCPUs (Intel Xeon)."]}}